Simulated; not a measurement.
{"material": "amorphous SiO₂/largely crystalline HfO₂ with an oxide layer of 50% Al and 50% Ti, at 3.6×10¹⁴ cations/cm²", "family": "thinner and thicker dipole layers between amorphous silica and largely crystalline hafnia", "design": {"dopant": "Al", "codopant": "Ti", "share": 50, "cations": 4}, "added_cations_1e14_per_cm2": {"Al": 1.81, "Ti": 1.81}, "method": "Learned potentials made this structure. NEP89 quenched the two films, and PET-MAD relaxed them, and then, with every mass set to 25 u, melted the middle of the stack at 5000 K, held it at 3200 K for 4.5 ps, cooled it to 1400 K in 9 ps and then to 100 K, and relaxed it. r²SCAN at 500 eV (PAW, Γ point, dipole correction) then relaxed it for up to 12 steps, towards 0.12 eV/Å. Atoms tagged 0 stayed where the potentials put them, and those tagged 2 moved as one body. The undoped stacks' and crystalline oxides' values were calculated beforehand in the DFT code, with the same PAW files. A threshold shift is the vacuum step of a blank, which is the same stack with a layer of HfO₂, less this stack's. The blank's layer has as many cations as this one. What HSE06 adds to the blank is taken from a blank with eight. No cell was tested for whether bonds still join the silica to the hafnia.", "check_against_measurements": "At this dose the method failed its check. With La, Al and Y, mean shifts from the blank were 0.165 V off, where predicting no shift gives 0.166, though the three came out in the measured order. From the stack with no layer, which wasn't the check's zero, they were 0.05 V off. The measured values were interpolated or scaled from other doses, and the other elements and quantities are unchecked at this one. Measured with Al alone, in other stacks: +40 mV for each 10¹⁴/cm² (Suarez-Segovia et al., IEEE Electron Device Letters), and +0.12 V for 0.56 nm of its oxide (Zheng et al., IEEE Transactions on Electron Devices, 2022). Measured with Ti alone, in other stacks: about +0.25 V for 1 nm of its oxide (Maeng et al., Applied Physics Letters 96, 082905, 2010).", "limits": "There is no silicon channel, gate metal or fixed charge, and the layer was put at the interface by hand. The potentials have no explicit long-range electrostatics. PET-MAD's energies favour large dipoles more than r²SCAN's do, so it probably exaggerates differences between layers. The slab's free faces can set its gap. The melt's height is fixed by an assumed volume for each oxide, which the added thickness mostly repeats.", "note": "This is one small glass. Its step scatters from glass to glass by 0.6 to 1.2 V, depending on the layer, so only the mean of many is a prediction. A state's shares are as the DFT code divides it among the atoms, and another division would give other shares.", "zero_of_the_shifts": "The blank only adds HfO₂ to HfO₂, which should shift nothing, yet its vacuum step lies 0.21 ± 0.05 V from that of the stack with no layer, for an unknown cause. So the zero of these shifts is unsure by about that much, and those from the blank were mostly more negative than the measured ones.", "threshold_shift_of_all_cells_V": {"mean": 0.027, "standard_error": 0.071, "cells": 127, "mean_from_the_stack_with_no_layer": 0.244}, "r2SCAN": {"vacuum_step_hafnia_less_silica_eV": -1.721, "slab_gap_eV": 2.878, "highest_filled_state_shares": {"O": 0.94, "Si": 0.01, "Hf": 0.04, "Ti": 0.01, "Al": 0.0}, "lowest_empty_state_shares": {"O": 0.2, "Si": 0.0, "Hf": 0.05, "Ti": 0.75, "Al": 0.0}, "threshold_shift_V": 0.639, "largest_force_left_eV_per_angstrom": 2.345, "dopants": {"Al": {"effective_coordination_number": 4.58, "oxygen_bond_angstrom": 1.838, "share_of_its_oxygens_on_Si": 0.22, "share_of_its_oxygens_on_Hf": 0.89}, "Ti": {"effective_coordination_number": 4.86, "oxygen_bond_angstrom": 1.913, "share_of_its_oxygens_on_Si": 0.0, "share_of_its_oxygens_on_Hf": 1.0}}, "Si_O_Si_bridges": 44, "oxygens_on_one_Si": 8, "O_O_bonds": 0}, "structure_from_the_learned_potentials": {"cell_angstrom": [10.5, 10.5, 28.0], "elements": "O O Si Si Si Si O Si O O O Si O O O O O O O O Si Si Si Si O O O O O O O Si O O O O O O Si O Si O O O Si Si Si Si O O Si Si Si O O O Si O O O O O O Si Si Si O O O O O O Hf O O O Hf O Hf O O Hf Hf O Hf O O O O Hf O Hf Hf O O O O O O O O O O O O O O O O Hf O O Hf Hf O Hf O O O O Hf Hf Hf O Hf Hf Hf Hf O O O O O O Hf O O O O Hf Hf O O Hf O Ti Al O O O O Al Ti O O", "tags": "01000011111001110101001001000010001001101101101111101111101100010011000011211122222122212221112211222121211111121222211212121221121122211211212111111111111", "positions_angstrom": [[1.488, 1.186, 7.152], [3.95, 1.487, 10.206], [5.208, 3.607, 6.496], [2.001, 6.512, 8.717], [0.108, 1.765, 7.847], [2.524, 10.424, 6.926], [8.71, 2.924, 11.481], [0.195, 0.669, 11.051], [4.295, 7.391, 11.878], [3.865, 4.785, 12.683], [7.738, 1.343, 9.665], [10.142, 4.735, 8.146], [2.964, 9.984, 8.445], [2.224, 8.789, 12.153], [6.783, 9.845, 10.932], [3.428, 7.902, 14.346], [0.076, 7.246, 5.353], [6.933, 4.21, 14.744], [6.92, 10.474, 6.365], [4.012, 0.117, 17.163], [5.449, 0.636, 6.699], [6.545, 5.991, 6.638], [4.784, 5.841, 11.936], [3.738, 6.014, 6.361], [5.057, 3.62, 8.113], [6.595, 3.69, 10.103], [7.717, 6.801, 5.882], [5.443, 2.107, 6.019], [2.614, 6.814, 5.528], [1.752, 9.341, 5.994], [2.369, 7.256, 10.078], [5.653, 4.68, 9.176], [9.348, 0.839, 7.337], [1.266, 7.563, 7.721], [7.625, 0.679, 17.057], [9.539, 5.99, 7.326], [3.376, 6.123, 7.946], [4.235, 9.309, 10.278], [9.33, 4.393, 11.142], [9.103, 8.836, 6.468], [5.987, 0.133, 12.157], [0.188, 1.606, 9.535], [10.342, 3.314, 7.366], [9.522, 10.095, 10.582], [7.323, 2.43, 10.788], [9.23, 7.217, 6.282], [3.255, 3.668, 13.698], [2.047, 7.875, 13.504], [4.86, 5.435, 10.367], [9.31, 4.533, 9.526], [3.226, 1.217, 11.672], [4.172, 0.146, 9.324], [3.238, 8.26, 11.0], [8.358, 5.468, 11.83], [0.251, 4.47, 11.948], [6.493, 1.682, 11.984], [0.736, 5.161, 13.351], [7.96, 9.428, 8.562], [1.831, 0.586, 11.14], [4.356, 0.257, 12.36], [6.523, 4.466, 6.07], [3.907, 4.44, 5.933], [3.986, 0.092, 6.179], [8.02, 10.263, 9.957], [1.427, 7.761, 6.104], [8.323, 10.082, 7.135], [5.988, 6.206, 12.995], [0.585, 8.321, 14.168], [5.176, 6.732, 6.171], [1.083, 5.178, 8.757], [6.45, 5.825, 8.288], [5.37, 0.556, 8.318], [7.489, 2.06, 18.498], [2.58, 8.029, 17.96], [7.523, 4.31, 20.825], [7.969, 8.646, 17.5], [5.484, 8.076, 14.092], [9.288, 5.831, 18.961], [7.524, 8.091, 22.204], [0.528, 6.844, 20.623], [4.024, 4.316, 20.835], [5.774, 5.426, 21.108], [4.022, 8.094, 22.21], [5.894, 6.194, 16.767], [5.774, 0.182, 21.117], [0.524, 4.315, 20.834], [9.273, 1.545, 22.597], [7.651, 3.82, 17.286], [2.272, 1.55, 22.604], [4.023, 2.846, 22.228], [5.774, 1.547, 22.594], [2.042, 9.901, 17.004], [7.324, 6.781, 18.192], [1.682, 6.398, 12.967], [2.274, 9.242, 22.641], [2.273, 3.994, 22.647], [5.454, 2.764, 17.763], [9.256, 0.452, 18.977], [9.27, 3.99, 22.646], [0.526, 9.569, 20.824], [4.016, 1.597, 20.641], [0.06, 8.579, 17.332], [2.272, 6.8, 22.588], [2.427, 2.933, 18.36], [7.522, 1.592, 20.639], [0.365, 3.457, 17.076], [2.986, 2.414, 12.697], [5.777, 5.544, 19.079], [9.274, 3.064, 18.909], [7.836, 5.579, 13.73], [1.764, 10.333, 15.136], [4.012, 6.845, 20.624], [0.45, 1.898, 18.553], [0.525, 8.092, 22.209], [5.776, 9.238, 22.636], [2.274, 0.188, 21.122], [7.524, 9.565, 20.818], [2.157, 0.441, 18.942], [6.32, 9.682, 13.399], [4.022, 9.569, 20.824], [6.11, 9.732, 17.394], [0.523, 2.845, 22.229], [5.653, 4.215, 16.259], [9.275, 6.795, 22.576], [0.8, 7.135, 18.512], [9.274, 5.426, 21.108], [2.273, 5.432, 21.113], [4.247, 6.642, 18.306], [5.826, 0.567, 19.034], [5.777, 3.992, 22.647], [4.219, 3.456, 14.962], [3.657, 5.126, 16.913], [5.772, 6.798, 22.575], [0.525, 1.597, 20.642], [7.523, 2.843, 22.225], [2.294, 5.628, 18.986], [0.325, 0.615, 17.08], [9.272, 9.235, 22.634], [5.641, 8.126, 18.547], [9.471, 7.675, 15.47], [9.275, 0.182, 21.117], [5.526, 8.778, 15.848], [7.522, 6.838, 20.62], [4.005, 1.573, 18.535], [8.622, 6.157, 16.636], [2.035, 4.52, 17.431], [0.25, 10.189, 14.222], [9.377, 9.725, 15.358], [1.741, 4.157, 14.18], [10.426, 0.582, 12.709], [9.93, 5.704, 14.227], [9.232, 10.11, 17.239], [9.368, 4.534, 17.526], [0.688, 5.854, 17.026], [7.749, 7.455, 14.453]]}, "structure_after_r2SCAN": {"cell_angstrom": [10.5, 10.5, 28.0], "elements": "O O Si Si Si Si O Si O O O Si O O O O O O O O Si Si Si Si O O O O O O O Si O O O O O O Si O Si O O O Si Si Si Si O O Si Si Si O O O Si O O O O O O Si Si Si O O O O O O Hf O O O Hf O Hf O O Hf Hf O Hf O O O O Hf O Hf Hf O O O O O O O O O O O O O O O O Hf O O Hf Hf O Hf O O O O Hf Hf Hf O Hf Hf Hf Hf O O O O O O Hf O O O O Hf Hf O O Hf O Ti Al O O O O Al Ti O O", "tags": "01000011111001110101001001000010001001101101101111101111101100010011000011211122222122212221112211222121211111121222211212121221121122211211212111111111111", "positions_angstrom": [[1.488, 1.186, 7.152], [3.987, 1.494, 10.198], [5.208, 3.607, 6.496], [2.001, 6.512, 8.717], [0.108, 1.765, 7.847], [2.524, 10.424, 6.926], [8.55, 3.01, 11.523], [0.227, 0.77, 10.85], [4.269, 7.494, 11.898], [3.694, 4.86, 12.416], [7.663, 1.263, 9.801], [10.142, 4.735, 8.146], [2.964, 9.984, 8.445], [2.156, 8.857, 11.953], [6.955, 9.741, 11.242], [3.078, 7.834, 14.195], [0.076, 7.246, 5.353], [6.945, 4.394, 14.386], [6.92, 10.474, 6.365], [4.061, 1.027, 16.365], [5.449, 0.636, 6.699], [6.545, 5.991, 6.638], [4.736, 5.934, 11.88], [3.738, 6.014, 6.361], [5.057, 3.62, 8.113], [6.457, 3.621, 10.156], [7.717, 6.801, 5.882], [5.443, 2.107, 6.019], [2.614, 6.814, 5.528], [1.752, 9.341, 5.994], [2.428, 7.237, 10.057], [5.653, 4.68, 9.176], [9.348, 0.839, 7.337], [1.266, 7.563, 7.721], [7.569, 1.289, 16.358], [9.539, 5.99, 7.326], [3.376, 6.123, 7.946], [4.331, 9.291, 10.212], [9.245, 4.39, 11.047], [9.103, 8.836, 6.468], [5.972, 0.071, 12.344], [0.176, 1.731, 9.492], [10.342, 3.314, 7.366], [9.632, 10.084, 10.453], [7.21, 2.391, 10.878], [9.23, 7.217, 6.282], [3.232, 3.762, 13.509], [1.774, 7.96, 13.254], [4.936, 5.579, 10.321], [9.228, 4.456, 9.438], [3.23, 1.199, 11.634], [4.172, 0.146, 9.324], [3.264, 8.306, 10.919], [8.344, 5.605, 11.602], [0.215, 4.384, 11.764], [6.416, 1.629, 12.091], [0.624, 5.119, 13.16], [7.96, 9.428, 8.562], [1.854, 0.593, 11.014], [4.305, 0.173, 12.318], [6.523, 4.466, 6.07], [3.907, 4.44, 5.933], [3.986, 0.092, 6.179], [8.035, 10.189, 10.038], [1.427, 7.761, 6.104], [8.323, 10.082, 7.135], [5.798, 6.24, 13.085], [0.39, 8.671, 13.803], [5.176, 6.732, 6.171], [1.083, 5.178, 8.757], [6.45, 5.825, 8.288], [5.37, 0.556, 8.318], [7.55, 2.679, 17.814], [2.508, 8.836, 17.431], [7.548, 5.038, 20.095], [7.819, 9.21, 16.515], [5.075, 8.047, 14.226], [9.339, 6.557, 18.28], [7.549, 8.819, 21.474], [0.553, 7.573, 19.893], [4.048, 5.044, 20.105], [5.799, 6.155, 20.378], [4.047, 8.822, 21.48], [5.94, 6.948, 15.762], [5.799, 0.911, 20.387], [0.548, 5.043, 20.104], [9.298, 2.273, 21.867], [7.646, 4.494, 16.761], [2.297, 2.278, 21.874], [4.048, 3.574, 21.498], [5.799, 2.275, 21.864], [2.203, 10.598, 16.366], [7.366, 7.464, 17.641], [1.326, 6.512, 12.73], [2.299, 9.97, 21.911], [2.298, 4.723, 21.918], [5.557, 3.509, 17.353], [9.246, 1.173, 18.238], [9.295, 4.719, 21.916], [0.551, 10.297, 20.094], [4.041, 2.325, 19.911], [-0.145, 9.328, 16.927], [2.297, 7.528, 21.858], [2.466, 3.69, 17.623], [7.547, 2.321, 19.909], [0.398, 4.207, 16.443], [2.998, 2.417, 12.642], [5.768, 6.334, 18.222], [9.329, 3.732, 18.235], [7.88, 5.859, 13.476], [1.866, 10.67, 14.485], [4.036, 7.573, 19.894], [0.539, 2.633, 17.816], [0.55, 8.82, 21.479], [5.8, 9.966, 21.906], [2.298, 0.916, 20.392], [7.548, 10.293, 20.088], [2.23, 1.192, 18.257], [6.04, 9.82, 13.823], [4.047, 10.298, 20.095], [5.962, 10.381, 16.656], [0.548, 3.574, 21.499], [5.663, 4.795, 15.753], [9.3, 7.523, 21.846], [0.761, 7.843, 17.829], [9.298, 6.154, 20.378], [2.298, 6.16, 20.383], [4.267, 7.621, 17.399], [5.828, 1.14, 18.283], [5.802, 4.72, 21.917], [4.218, 3.691, 14.771], [3.719, 5.902, 16.198], [5.797, 7.526, 21.845], [0.55, 2.325, 19.912], [7.548, 3.572, 21.495], [2.29, 6.36, 18.242], [0.444, 1.308, 16.371], [9.297, 9.964, 21.904], [5.836, 8.887, 18.027], [9.224, 8.39, 15.038], [9.3, 0.91, 20.388], [4.479, 8.939, 15.947], [7.547, 7.567, 19.891], [4.006, 2.38, 17.84], [8.517, 6.733, 16.056], [2.058, 5.318, 16.662], [0.282, 10.606, 13.774], [9.349, 10.422, 14.798], [1.76, 4.287, 14.034], [10.362, 1.053, 12.39], [9.808, 5.407, 14.059], [9.256, 10.842, 16.568], [9.356, 5.185, 16.847], [0.753, 6.669, 16.237], [7.933, 7.846, 13.727]]}, "run_times": ["melt and quench of 2 cells with the learned potential PET-MAD, 64 runs (155 atoms): 1,878 to 4,129 s each on 4 vCPUs (AMD EPYC, Intel Xeon).", "r²SCAN relaxation, 128 runs (155 atoms): 105 to 705 s each on 16 vCPUs (AMD EPYC, Intel Xeon).", "HSE06 single point, 4 runs (155 atoms): 358 to 824 s each on 16 vCPUs (AMD EPYC, Intel Xeon)."]}